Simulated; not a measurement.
{"formula": "Rb3Sc2PaS6", "space_group": "C2/m", "property": "relaxed structure and formation energy", "method": {"name": "r²SCAN+rVV10", "program": "dft", "known_error": "On compounds of Pa to Cm in our tests, with or without rVV10, it missed over 50 measured formation enthalpies by 0.07 to 0.08 eV per atom and 147 volumes by 2.2% on average. Its competing phases and elements may have used any of our builds. Put on one zero, their energies agreed within 0.13 meV per atom in nine of ten, but about one magnetic run in fifty ended in another state."}, "notes": ["A learned potential took the relaxation's first steps, and DFT finished it. No distortion of lower symmetry was looked for, except any that an order of spins or orbitals brings, so the crystal may be unstable against one.", "The values with spin–orbit coupling rest on a further run, with no atom moved and the spins started along c. All the others leave it out. With Pa to Cm we haven't tested the coupling's effect on the formation energy against measurement, and it can differ much between functionals and between programs.", "The hull is built from a list of measured and predicted phases of these elements, in the same method. Most of those were relaxed by a learned potential and then loosely by DFT, which in a few left the potential's cell as it was.", "In our tests the cohesive energies of 22 transition metals missed by 0.4 eV per atom on average, and a compound carries its elements' errors in proportion.", "In our tests the cohesive energies of Th to Cm missed by up to 1 eV per atom.", "The states at the Fermi level are averaged over about 0.1 eV.", "A label such as Rb1 counts that element's sites, in the structure's order.", "The formation energy is relative to bcc Rb, hcp Sc (ferromagnetic in r²SCAN+rVV10, unlike the real metal; the moments lower that metal by about 40 meV per Sc atom), tetragonal Pa and orthorhombic S₈.", "Our list of phases has no other structure of this formula, so none was compared.", "Few compounds of Pa have been made, so a missing competing phase is likelier than usual.", "A partly filled 5f shell has several states in r²SCAN, and a calculation can end in one that is up to 0.1 eV per atom above the lowest, with another gap and another ranking of the magnetic orders.", "The moments on protactinium are the spins alone, without the orbital moment, which opposes the spin and is usually as large or larger. The real moments on protactinium, and their order, may be quite different, or they may vanish.", "Protactinium has no stable isotope, so this crystal is radioactive.", "r²SCAN puts the filled 5f levels of protactinium too high and the empty ones too low, which can close a gap.", "r²SCAN+rVV10 can give a metal moments that are too large, or that the real one lacks, and can choose the wrong order."], "structure": {"cell": {"a": 6.774, "b": 11.733, "c": 7.94, "beta": 106.54}, "sites": [["Rb", "2a", 0, 0, 0], ["Rb", "4g", 0, 0.3349, 0], ["Sc", "4h", 0, 0.1668, 0.5], ["Pa", "2d", 0, 0.5, 0.5], ["S", "4i", 0.2188, 0, 0.6897], ["S", "8j", 0.2357, 0.3278, 0.6903]], "relaxed_in": "r²SCAN+rVV10", "before_relaxation": {"source": "a calculated one from the Alexandria database", "space_group": "C2/m", "cell": {"a": 6.819, "b": 11.811, "c": 8.01, "beta": 106.49}, "sites": [["Rb", "2a", 0, 0, 0], ["Rb", "4g", 0, 0.3332, 0], ["Sc", "4h", 0, 0.1666, 0.5], ["Pa", "2d", 0, 0.5, 0.5], ["S", "4i", 0.222, 0, 0.688], ["S", "8j", 0.233, 0.3296, 0.688]]}}, "values": {"formation_energy_eV_per_atom": -1.908, "energy_above_hull_meV_per_atom": 29, "cohesive_energy_eV_per_atom": 4.93, "band_gap_eV": 0.0, "states_at_fermi_level_per_eV_per_atom": 0.45, "unenhanced_sommerfeld_coefficient_mJ_per_K2_per_mol_of_atoms": 1.07, "density_g_per_cm3": 4.23, "volume_Å3_per_atom": 25.21, "magnetic_order": "antiferromagnetic", "kind_of_order_is_decided_in_this_method": true, "net_moment_μB_per_formula_unit": 0.0, "formation_energy_with_spin_orbit_eV_per_atom": -1.908, "band_gap_with_spin_orbit_eV": 0.0, "states_at_fermi_level_with_spin_orbit_per_eV_per_atom": 0.46, "dimensions_of_bonding": 3, "is_polar": false, "nearest_neighbours_Å": {"Sc–S": 2.65, "Pa–S": 2.74, "Rb–S": 3.22}, "neighbours": {"Rb1": "6 S (2 at 3.22 and 4 at 3.29 Å)", "Rb2": "6 S (2 at 3.22, 2 at 3.28 and 2 at 3.29 Å)", "Sc": "6 S at 2.65 Å [ScS₆ octahedron, angles 85 to 93°]", "Pa": "6 S (2 at 2.74 and 4 at 2.75 Å) [PaS₆ octahedron, angles 85 to 95°]", "S1": "2 Sc at 2.65 Å, 1 Pa at 2.74 Å and 3 Rb (1 at 3.22 and 2 at 3.28 Å)", "S2": "2 Sc at 2.65 Å, 1 Pa at 2.75 Å and 3 Rb (1 at 3.22 and 2 at 3.29 Å)"}, "shortest_distances_of_other_pairs_Å": {"Rb–Rb": 3.88, "Sc–Pa": 3.91, "Sc–Sc": 3.91}, "lowest_mixture_of_other_formulas": [{"formula": "RbScS2", "space_group": "R-3m", "share_of_atoms": 0.667, "formation_energy_eV_per_atom": -2.024}, {"formula": "Rb2PaS3", "space_group": "C2/m", "share_of_atoms": 0.25, "formation_energy_eV_per_atom": -1.767, "structure_is_from": "Alexandria"}, {"formula": "PaS", "space_group": "Fm-3m", "share_of_atoms": 0.083, "formation_energy_eV_per_atom": -1.753, "structure_is_by_analogy": true}], "energy_above_that_mixture_meV_per_atom": 29}, "notes_on_the_results": {"notes": ["Through its 6 S, Sc shares edges with 3 Sc and 3 Pa. Through its 6 S, Pa shares edges with 6 Sc. That count leaves out Rb."]}, "run_times": {"relaxation_and_ground_state": ["The learned potential PET-MAD, first guess at the structure, which DFT may not use (12 atoms): 10 s on 4 vCPUs (Intel Xeon).", "r²SCAN+rVV10 single point (12 atoms, 32 k-points, spin-polarised): 12 s on 4 vCPUs (Intel Xeon).", "r²SCAN+rVV10 single point, 15 runs: from 9 s (12 atoms, 108 k-points, light settings) to 74 s (48 atoms, 48 k-points, spin-polarised, light settings) on 16 vCPUs (Intel Xeon), summing to 6.7 min.", "r²SCAN+rVV10 relaxation (12 atoms, 180 k-points, spin-polarised, 4 steps): 32 s on 16 vCPUs (Intel Xeon).", "r²SCAN+rVV10 single point with band energies (24 atoms, 180 k-points, bands at 131 k-points, spin-polarised): 2.6 min on 16 vCPUs (Intel Xeon).", "r²SCAN+rVV10 single point with density of states (24 atoms, 45 k-points, 360-point k-mesh for the density of states, spin-polarised): 60 s on 16 vCPUs (Intel Xeon).", "r²SCAN+rVV10+SOC single point with density of states (24 atoms, 45 k-points, 360-point k-mesh for the density of states): 8.1 min on 16 vCPUs (Intel Xeon).", "Together these used 5.1 vCPU-hours."]}}